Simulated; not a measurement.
{"formula": "GdAl", "space_group": "Cmcm", "property": "plasma frequency and Fermi velocity", "method": {"name": "r²SCAN", "program": "The DFT code and BoltzTraP2 26.3.1", "known_error": "In our tests on 28 metals, its plasma frequencies missed the measured ones by 13% in the median and were mostly too high, most of all in the magnets Fe and FeSn, at 1.7 and 2.6 times the measured."}, "notes": ["BoltzTraP2 interpolated the bands from 4471 irreducible k-points. The sums over the Fermi surface are at 300 K, without spin–orbit coupling. The plasma frequency is Drude's, unscreened. All electrons are taken to have one mean free path λ, which isn't calculated. Correlations that make electrons heavier are left out.", "These are the figures of the magnetic order that is given, and can change much with that order.", "The remaining notes are on the crystal's structure and ground state.", "r²SCAN can choose the wrong magnetic order in a metal."], "structure": {"cell": {"a": 9.095, "b": 7.504, "c": 5.607}, "sites": [["Gd", "8g", 0.1833, 0.3473, 0.25], ["Al", "4a", 0, 0, 0], ["Al", "4c", 0, 0.6945, 0.25]], "relaxed_in": "r²SCAN", "starting_structure": "a calculated one from the Materials Project"}, "values": {"plasma_frequency_eV": 1.75, "rms_fermi_velocity_1e5_m_per_s": 2.8, "resistivity_times_mean_free_path_1e-16_ohm_m2": 49.0, "lowest_plasma_frequency_eV": 1.15, "highest_plasma_frequency_eV": 2.15, "resistivity_times_mean_free_path_along_best_axis_1e-16_ohm_m2": 35.0, "resistivity_times_mean_free_path_along_worst_axis_1e-16_ohm_m2": 87.5}, "ground_state": {"method": "r²SCAN", "program": "dft", "energy_above_hull_meV_per_atom": 30, "magnetic_order": "antiferromagnetic"}, "notes_on_the_results": {"notes": ["The plasma frequency is 2.15 eV along c, 1.78 along b and 1.15 along a, with a root mean square of 1.75. On their own k-mesh, these sums have 0.36 states per eV and atom at the Fermi level.", "The resistivity times λ is 35.0 × 10⁻¹⁶ Ω m² along c, 47.0 along b and 87.5 along a, with a harmonic mean of 49.0.", "The remaining notes are on the crystal's structure and ground state.", "Another structure of this formula, in space group Cmcm too but with its atoms arranged differently, lies 8 meV per atom below the crystal."]}, "run_times": {"this_property": ["r²SCAN single point with band energies, 18 runs (16 atoms, 240 k-points, spin-polarised): from 33 s (bands at 45 k-points) to 2.0 min (bands at 745 k-points) on 16 vCPUs (AMD EPYC), summing to 26 min.", "BoltzTraP2, band interpolation and Boltzmann transport, 5 runs (16 atoms, 20 bands): from 3 s (45 irreducible k-points) to 17 s (1,620 irreducible k-points) on 4 vCPUs (Intel Xeon), summing to 32 s.", "BoltzTraP2, band interpolation and Boltzmann transport (16 atoms, 20 bands, 4,471 irreducible k-points): 71 s on 32 vCPUs (Intel Xeon).", "Together these used 7.5 vCPU-hours."]}}